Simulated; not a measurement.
{"formula": "CeRh2B2C", "space_group": "I4/mmm", "property": "electric field gradients and quadrupole couplings", "method": {"name": "r²SCAN", "program": "dft", "known_error": "In our tests on 74 crystals, none a known magnet or with a U, 83 quadrupole couplings lay typically 10% from the measured ones, but small ones can be far off, and in four salts with nearly degenerate d orbitals Fe's Mössbauer splittings were mostly 1.6 to 3 times too large."}, "notes": ["The gradients are for atoms at rest. Vzz is the tensor's principal value of largest size. A coupling is the size of eQVzz/h, for the isotope's tabulated quadrupole moment Q (Stone, IAEA, INDC(NDS)-0833, 2021).", "Spin–orbit coupling is left out, which can move the gradients at and beside Ce. In our tests it moved some heavy elements' by next to nothing, and Bi's in Bi₂Se₃ by over half.", "The gradients are those of the magnetic state, whose order, uneven filling of the orbitals or slight distortion can give a site a gradient or an asymmetry that the structure's symmetry forbids. Where it makes a site's atoms differ, the largest is given. An NQR line leaves out the hyperfine field of that order, which would split it.", "The remaining notes are on the crystal's structure and ground state.", "r²SCAN leaves the 4f electron of trivalent Ce at the Fermi level, which can make an insulator a metal. A partly filled 4f shell has several states in r²SCAN, and a calculation can end in one that is up to 0.1 eV per atom above the lowest.", "r²SCAN can give a metal moments that are too large, or that the real one lacks, and can choose the wrong order."], "caution": "Some of these results are doubtful; see the notes after them.", "structure": {"cell": {"a": 3.843, "c": 10.17}, "sites": [["Ce", "2a", 0, 0, 0], ["Rh", "4d", 0, 0.5, 0.25], ["B", "4e", 0, 0, 0.3522], ["C", "2b", 0, 0, 0.5]], "relaxed_in": "r²SCAN", "starting_structure": "a measured one from the Crystallography Open Database"}, "values": {"sites": {"Ce": {"Vzz_1e21_V_per_m2": null}, "Rh": {"Vzz_1e21_V_per_m2": 17.1, "asymmetry": 0.0}, "B": {"Vzz_1e21_V_per_m2": -1.4, "asymmetry": 0.0, "Vzz_axis": "along c (towards a neighbouring C)", "isotope": "11B", "quadrupole_coupling_size_MHz": 1.37, "highest_NQR_line_MHz": 0.685}, "C": {"Vzz_1e21_V_per_m2": -2.58, "asymmetry": 0.02}}}, "ground_state": {"method": "r²SCAN", "program": "dft", "energy_above_hull_meV_per_atom": 0, "magnetic_order": "antiferromagnetic"}, "notes_on_the_results": {"notes": ["In 10²¹ V/m², Vzz comes out as +2.53 (asymmetry 0.15) at Ce. That isn't given as a value, since the f shell may be partly filled, and this calculation can't be relied on for which of its orbitals are filled.", "By Löwdin's projections, B's p orbital along the axis of Vzz holds 0.92 electrons, and the two across it 0.80 each on average. These counts move charge from anions to cations, so they compare only between sites with like neighbours, and to about 0.03 electron. In our tests an imbalance of under 0.2 electron followed the gradient poorly.", "At Rh and C, a coarser mesh of k-points may change the gradient by up to a quarter, or by 0.04 × 10²¹ V/m² where it is small."]}, "run_times": {"this_property": ["r²SCAN single point with electric field gradients, 2 runs (12 atoms, spin-polarised): 52 s (640 k-points) and 1.9 min (1,344 k-points) on 16 vCPUs (AMD EPYC).", "r²SCAN single point (12 atoms, 600 k-points, spin-polarised): 57 s on 16 vCPUs (AMD EPYC).", "Together these used 60 vCPU-minutes."]}}